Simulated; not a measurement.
{"material": "amorphous Hf₅₄Al₂₃Sr₂₃ oxynitride with 50% N", "nominal_atomic_percent": {"Al": 9.9, "Hf": 23.24, "N": 28.49, "O": 28.49, "Sr": 9.9}, "how_its_cells_were_made": "The learned potential PET-MAD-S 1.6 cooled 6 melts of about 101 atoms (starting temperature 4400 to 4500 K) at 98 to 99 K/ps, with its pressure corrected to DFT's, to 45% of their starting temperature, and then to 300 K in a few ps. VASP, in r²SCAN+rVV10 without spin, then relaxed each glass's atoms and volume at 0 K. Springs kept the hot anions from pairing. So fast a quench leaves more disorder than a real glass has, and the composition may really crystallise or unmix.", "cell": "Number 6 of 6. One cell's values scatter about the glass's.", "atoms_in_the_cell": {"Al": 10, "Hf": 24, "N": 30, "O": 29, "Sr": 11}, "structure": {"method": "A learned potential's quench, last relaxed in r²SCAN+rVV10 by our DFT code.", "cubic_cell_side_angstrom": 11.326, "positions_angstrom": {"Al": [[2.63, 11.21, 1.86], [1.83, 8.45, 8.83], [7.65, 3.98, 9.92], [6.14, 7.72, 1.93], [1.45, 10.96, 10.01], [8.34, 0.69, 4.32], [1.11, 1.78, 0.43], [0.2, 5.73, 3.64], [10.24, 10.01, 8.84], [5.48, 6.79, 5.18]], "Hf": [[8.61, 6.47, 1.18], [4.52, 2.87, 10.53], [6.0, 1.17, 1.67], [7.45, 9.29, 6.57], [8.24, 6.32, 7.27], [8.07, 2.84, 7.17], [4.97, 1.15, 7.23], [10.71, 7.84, 6.22], [10.69, 2.36, 4.97], [1.86, 0.49, 7.12], [0.13, 11.08, 3.23], [6.97, 0.41, 9.46], [2.55, 6.72, 6.41], [11.18, 4.79, 6.83], [5.63, 4.98, 1.91], [4.62, 10.15, 0.15], [3.44, 7.18, 2.61], [9.17, 8.73, 3.62], [6.17, 3.01, 4.34], [1.92, 9.57, 5.03], [10.18, 10.86, 6.12], [2.03, 3.24, 8.42], [8.5, 5.44, 4.41], [4.51, 9.28, 7.65]], "N": [[9.54, 9.25, 7.35], [9.82, 5.97, 2.85], [6.71, 1.17, 3.61], [6.58, 11.2, 0.16], [3.79, 5.62, 1.37], [7.99, 2.15, 9.21], [5.36, 6.73, 3.35], [6.37, 10.79, 7.59], [5.64, 8.48, 5.98], [0.68, 0.45, 5.31], [8.31, 10.23, 4.84], [7.31, 4.26, 3.22], [3.45, 10.66, 6.26], [3.14, 2.12, 7.02], [8.82, 7.36, 5.34], [4.39, 0.18, 1.88], [9.11, 1.37, 5.99], [5.08, 1.4, 9.25], [0.52, 6.18, 5.42], [9.45, 4.14, 5.73], [7.83, 8.37, 2.11], [6.17, 2.66, 6.44], [2.08, 10.03, 3.11], [4.53, 8.56, 1.39], [10.44, 9.66, 2.28], [3.47, 7.58, 8.01], [11.11, 9.34, 4.85], [9.87, 1.22, 3.31], [7.92, 4.64, 8.23], [6.58, 6.35, 0.73]], "O": [[2.5, 10.21, 8.71], [1.2, 8.36, 7.09], [7.24, 7.72, 8.12], [0.13, 3.95, 8.75], [0.18, 3.25, 0.36], [0.35, 9.47, 9.73], [11.08, 0.01, 7.92], [2.93, 7.86, 4.69], [5.1, 9.22, 9.75], [1.6, 1.33, 9.11], [2.53, 10.55, 0.13], [8.73, 4.6, 11.24], [4.14, 5.69, 5.72], [3.4, 4.19, 9.45], [1.36, 1.12, 2.08], [6.82, 5.7, 5.8], [1.68, 7.27, 10.17], [10.27, 6.37, 7.79], [0.37, 3.85, 3.7], [5.91, 4.27, 10.05], [2.78, 2.31, 0.11], [1.44, 6.41, 2.59], [8.84, 10.58, 9.76], [2.02, 4.92, 7.2], [4.47, 3.43, 3.52], [0.16, 0.46, 11.06], [0.59, 2.86, 6.51], [9.64, 7.44, 11.19], [5.59, 2.99, 0.97]], "Sr": [[2.68, 3.6, 5.12], [0.64, 8.41, 0.82], [5.26, 4.78, 7.71], [7.45, 8.46, 10.3], [9.67, 3.38, 1.89], [2.18, 3.97, 1.86], [10.44, 1.91, 9.45], [5.12, 10.18, 4.06], [4.09, 6.64, 10.44], [9.1, 10.87, 0.82], [11.05, 5.67, 10.25]]}}, "density": {"method": "The volume that VASP's r²SCAN+rVV10 gave after the learned potential's quench.", "known_error": "It was 4% from the measured density (root mean square) in 45 oxide glasses and dense films.", "g_per_cm3": 7.32}, "thermal_conductivity": {"method": "Calculated by the harmonic theory of Allen and Feldman, in r²SCAN+rVV10 without spin, by our plane-wave PAW DFT code. That relaxed the cell's atoms again at its volume, to 0.003 eV/Å, and found its force constants by perturbation theory, at 500 eV and Γ. They were interpolated to 4×4×4 wavevectors, with the long-ranged forces of the Born charges. A mode's diffusivity sums its couplings to the others by the heat flux, and we gave that sum's delta function a Gaussian's standard deviation of 1.1 meV, which is four spacings of the lower half of the modes. The modes have Bose–Einstein statistics, and the structure is frozen at every temperature. Anharmonicity, the long free paths of sound waves, any electrons' heat and a film's interfaces are left out.", "known_error": "It usually reads low, and it failed its check on films. For about 55 bulk oxide glasses at room temperature, it gave a median 0.8 of the measured value, and 0.65 to 1.1 for eight in ten. About a quarter of those were measured as diffusivities, which we multiplied by our own heat capacities. For 19 oxide and nitride films the median was 0.8 too, but that range was 0.5 to 1.6, and it predicted the changes between one laboratory's films no better than assuming none. In–Zn and In–Ga–Zn oxides read 0.45 to 0.75, and no oxide of Hf or Zr could be checked. Other temperatures are nearly unchecked, and the cold values can be much lower still, as Si₃N₄'s was at 100 K.", "cautions": ["Some of these results are doubtful; see the notes after them."], "at_300_k_w_per_m_k": 0.674, "along_x_y_and_z_at_300_k_w_per_m_k": [0.706, 0.674, 0.643], "by_temperature_w_per_m_k": {"100 K": 0.359, "150 K": 0.473, "200 K": 0.56, "250 K": 0.626, "300 K": 0.674, "400 K": 0.735, "500 K": 0.77, "600 K": 0.791}, "notes_on_the_results": {"cautions": ["In this cell, the Bragg reflections are near or over our limit for a glass, so there may be some crystalline order."]}}, "dielectric_response": {"method": "Perturbation theory in r²SCAN+rVV10 by our DFT code, on a shifted 2×2×2 mesh, with the ions' part from the harmonic modes at Γ. One soft mode can dominate that part in a cell.", "known_error": "These weren't themselves checked against measurements. In 356 oxide cells both constants were a median 2% above those of a method in VASP, whose static constant erred by about 25% against measured oxides. That one was 1.6 to 1.8 times too high for five of nine films with much La or Zr, and only 0.4 to 0.6 of the four highest measured constants, those of Nb₂O₅, SrTa₂O₆, LaLuO₃ and a bismuth borate.", "electronic_dielectric_constant": 4.94, "static_dielectric_constant": 18.6, "mean_born_charges_e": {"Al": 2.75, "Hf": 4.32, "N": -2.99, "O": -2.43, "Sr": 2.65}}, "run_times": ["r²SCAN+rVV10 relaxation, perturbation theory with a field and Allen–Feldman sums in our DFT code (104 atoms): 954 s on 16 vCPUs (AMD EPYC)."]}